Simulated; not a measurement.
{"formula": "CrPd14In", "space_group": "P4/mmm", "property": "orbital make-up of the electronic states", "method": {"name": "r²SCAN, with Löwdin's projections of the states", "program": "our DFT code", "known_error": "In our tests on 61 crystals, our DFT code and VASP agreed within 0.05 eV on a centre and 1 point on a share nine times in ten, but another choice of orbitals often changes a share by 10 to 60% of itself, and typically moves a centre by 0.1 eV, or by 0.3 for an early metal's d and 0.7 for a metal's p."}, "notes": ["Our DFT code projects the states on free atoms' orbitals, made orthogonal by Löwdin's method, and our own script averages over energy, so counts and shares are approximate.", "A shell's centre is the mean energy of the middle 80% of its filled states, over all its element's atoms, and its marks are the means around their 10% and 90% points. Its count includes its share of the bonds, so a formally empty shell has one too.", "Energies are from the Fermi level, and states are counted down to −12 eV, or −17 for Cr 3d, In 5s and In 5p. A shell may have gaps between its marks, so its centre is a mean and needn't be a level. Weight in a distant band can pull a mark far out, and the centre too.", "Densities of states are of both spins, and are converged to about 5%, except beside narrow peaks and in dips. Those at the Fermi level are averaged over about 0.1 eV, so beside a steep edge they take in its tail.", "The rest of the states lies in shells that aren't named, such as most elements' outer s, or in no orbital, as between the atoms. Most metals' empty p shells aren't projected on, so their neighbours' counts and shares take in part of that weight.", "These states are calculated without spin–orbit coupling, which would split In 5p.", "The remaining notes are on the crystal's structure and ground state.", "r²SCAN puts the magnetic metals Cr, Fe and Co too low in energy beside many of their compounds, so one that has been made can seem unstable, most of all where that element is among its competing phases.", "r²SCAN can give a metal moments that are too large, or that the real one lacks, and can choose the wrong order."], "caution": "The crystal's structure or ground state is in some doubt; see the notes after the results.", "structure": {"cell": {"a": 5.558, "c": 7.838}, "sites": [["Cr", "1a", 0, 0, 0], ["Pd", "1b", 0, 0, 0.5], ["Pd", "1d", 0.5, 0.5, 0.5], ["Pd", "2e", 0, 0.5, 0.5], ["Pd", "2f", 0, 0.5, 0], ["Pd", "8r", 0.2474, 0.2474, 0.2489], ["In", "1c", 0.5, 0.5, 0]], "relaxed_in": "r²SCAN", "starting_structure": "a calculated one from the Alexandria database"}, "values": {"filled_shells": {"Cr 3d": {"electrons_per_atom": 4.7, "centre_eV": -1.81, "lower_mark_eV": -4.2, "upper_mark_eV": -0.3}, "Pd 4d": {"electrons_per_atom": 9.3, "centre_eV": -2.55, "lower_mark_eV": -4.5, "upper_mark_eV": -0.6}, "In 5s": {"electrons_per_atom": 1.1, "centre_eV": -6.56, "lower_mark_eV": -7.8, "upper_mark_eV": -1.8}, "In 5p": {"electrons_per_atom": 2.0, "centre_eV": -3.81, "lower_mark_eV": -5.4, "upper_mark_eV": -1.3}}, "states_at_the_fermi_level_per_eV_per_atom": 1.28, "mean_states_per_eV_per_atom_in_ranges_from_the_fermi_level": {"−1.5 to 0 eV": 1.69, "−0.3 to 0 eV": 1.66, "0 to 0.3 eV": 0.91, "0 to 1.5 eV": 0.42}, "shares_at_the_fermi_level_percent": {"Pd 4d": 84, "Cr 3d": 9, "In 5p": 1, "the rest": 5}, "states_at_the_fermi_level_per_eV_per_atom_of_its_element": {"Cr 3d": 1.9, "Pd 4d": 1.23, "In 5s": 0.071, "In 5p": 0.17}}, "ground_state": {"method": "r²SCAN", "program": "our DFT code", "energy_above_hull_meV_per_atom": 14, "magnetic_order": "ferromagnetic", "kind_of_order_is_decided_in_this_method": false}, "notes_on_the_results": {"notes": ["Within 1.5 eV of the Fermi level the density of states, per eV and atom and averaged over about 0.1 eV, is highest (2.12) at the lower end of that range. Within 1.5 eV of the Fermi level it is lowest (0.25) at the upper end of that range.", "The remaining notes are on the crystal's structure and ground state.", "The magnetic order is undecided, since the lowest states are too close to rank with confidence."]}, "run_times": {"this_property": ["Our DFT code, r²SCAN single point with density of states, 2 runs (16 atoms, 1,296-point k-mesh for the density of states, spin-polarised): 61 s (245 k-points) and 4.2 min (700 k-points) on 16 vCPUs."]}}